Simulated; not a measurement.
{"formula": "Y2Ti2Ge2N", "space_group": "I4/mmm", "property": "optical response and colour of a metal", "method": {"name": "r²SCAN", "program": "dft", "known_error": "In our tests on 21 metals, its reflectance near 633 nm missed the measured one by 4 percentage points in the median, but by 19 to 28 in copper, TiN and AuAl₂, and in an earlier test by 38 in VN."}, "notes": ["The spectrum is that of independent particles, without local fields or spin–orbit coupling. The free electrons' damping isn't calculated, but taken as 0.1 eV. The transitions between bands are smeared by 0.1 eV, and their lifetimes, which would smooth peaks and dips, are left out.", "A reflectance is a flat surface's at normal incidence, and the colour is that of its mirror reflection in daylight. They and ε are means over polarisations. The film is free-standing and has that mean ε, and the sunlight is AM1.5G. The sphere is far smaller than the wavelength, and a value for a range is a mean over photon energy. The dip is the lowest clear local minimum from 390 to 750 nm, and its place is only rough.", "These are the figures of the magnetic order that is given, and can change much with that order. The plasma energy and colour can be far off if the moments are false.", "The lowest plasmon is taken as the first energy at which ε₁ rises through zero with an ε₂ under 2, or under 5 if that zero is sharp. The strongest peak of energy loss can lie far higher. Over 8 eV ε₁ often grazes zero, so the plasmon can be many eV wide, and another zero could have counted. Its energy hasn't been tested against measurement.", "The remaining notes are on the crystal's structure and ground state.", "r²SCAN can give a metal moments that are too large, or that the real one lacks, and can choose the wrong order."], "caution": "The crystal's structure or ground state is in some doubt; see the notes after the results.", "structure": {"cell": {"a": 4.123, "c": 15.04}, "sites": [["Y", "4e", 0, 0, 0.1679], ["Ti", "4c", 0, 0.5, 0], ["Ge", "4e", 0, 0, 0.3726], ["N", "2a", 0, 0, 0]], "relaxed_in": "r²SCAN", "starting_structure": "a calculated one from the Alexandria database"}, "values": {"unscreened_plasma_energy_of_free_electrons_eV": 2.81, "least_unscreened_plasma_energy_over_polarisations_eV": 2.42, "polarisation_of_plasmon_and_onset": "across c", "lowest_plasmon_eV": 16.18, "interband_onset_eV": null, "reflectance_percent": {"450 nm": 43, "550 nm": 48, "633 nm": 46, "650 nm": 46}, "permittivity_at_633_nm": {"ε1": 5.9, "ε2": 17}, "dip_in_reflectance": {"wavelength_nm": 420, "reflectance_percent": 39}, "interband_ε2": {"0.5 eV": 28, "0.75 eV": 16, "1 eV": 21, "1.25 eV": 21, "1.5 eV": 18, "2 eV": 17, "3 eV": 11, "5 eV": 6.8}, "colour_CIELAB": {"L*": 75, "a*": -4, "b*": 4, "C*": 6}, "sunlight_absorbed_by_an_opaque_piece_percent": 51, "daylight_through_a_10_nm_film_percent": 26, "width_of_hyperbolic_range_eV": 0.0, "absorption_of_a_small_sphere_in_water_um2_per_um3": {"400 to 700 nm": 16, "700 to 1350 nm": 5.6}, "mean_interband_ε2_from_800_to_2500_nm": 20}, "ground_state": {"method": "r²SCAN", "program": "dft", "energy_above_hull_meV_per_atom": 4, "magnetic_order": "ferromagnetic", "kind_of_order_is_decided_in_this_method": false}, "notes_on_the_results": {"notes": ["The free electrons' plasma energy is 2.81 eV (3.0 across c and 2.4 along c). The plasmon is given for light polarised across c, where the crystal conducts best. That polarisation's ε₁ first rises through zero at 0.72 eV, but with an ε₂ of 18 that is too damped to count as a plasmon. The lowest zero that is sharp, or has little loss, is the plasmon at 16.18 eV.", "Up to 8 eV, the mean ε₂ of the transitions between bands has local peaks of 23 at 1.1 eV and 9.3 at 6.2 eV. For light polarised across c, the ε₂ of the transitions between bands is already over 1 at 0.3 eV, the lowest energy that is looked at, so no onset is given. A clear window, in which it stays under 1 just above the plasmon, is looked for only where the plasmon lies under 5 eV.", "At 633 nm, depending on the polarisation, it reflects 48% across c and 43% along c, a contrast of 5 points.", "The absorption of a small sphere of it in water has no strong, clear peak between 0.5 and 5 eV, but rises to 58 μm² per μm³ by 5 eV. The sphere's plasmon needs ε₁ near −3.5 and a small ε₂.", "From 4.15 eV to 4.60 eV, ε₁ is negative for one polarisation and positive for another, and that is the widest of several such stretches. But to count as hyperbolic it has to be larger in size than ε₂ in both, and no such range is 0.05 eV wide. Within that stretch it comes nearest at 4.50 eV, where ε is −1.2 + 8.0i across c and 1.6 + 10i along c.", "The remaining notes are on the crystal's structure and ground state.", "The magnetic order is undecided, since the lowest states are too close to rank with confidence."]}, "run_times": {"this_property": ["r²SCAN single point with independent-particle optics, with its SCF unconverged (7 atoms, 800 k-points, 58 empty bands, spin-polarised): 4.8 min on 4 vCPUs (AMD EPYC).", "r²SCAN single point with independent-particle optics (7 atoms, 800 k-points, 58 empty bands, k·p interpolation between the k-points, spin-polarised): 27 min on 4 vCPUs (AMD EPYC).", "Together these used 2.1 vCPU-hours."]}}